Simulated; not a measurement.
{"formula": "C14H18N4Se2", "space_group": "P-1", "property": "band gap", "method": {"name": "HSE06, without phonons or spin–orbit coupling, but for the values that name the coupling", "program": "dft", "known_error": ""}, "notes": ["Coordinates of k are in the reciprocal axes of the conventional cell."], "caution": "The crystal's structure or ground state is in some doubt; see the notes after the results.", "structure": {"cell": {"a": 8.406, "b": 8.504, "c": 10.561, "alpha": 88.05, "beta": 72.48, "gamma": 86.99}, "sites": [["C", "2i", -0.0583, 0.2201, 0.0228], ["C", "2i", -0.0119, 0.4086, 0.8421], ["C", "2i", 0.1252, 0.6823, 0.061], ["C", "2i", 0.0847, 0.2121, 0.3902], ["C", "2i", 0.0534, 0.0219, 0.7028], ["C", "2i", 0.1107, 0.9558, 0.2969], ["C", "2i", 0.0774, 0.7806, 0.6159], ["C", "2i", 0.1861, 0.0748, 0.3459], ["C", "2i", 0.1102, 0.2209, 1.0082], ["C", "2i", 0.1547, 0.394, 0.8354], ["C", "2i", 0.3548, 0.5736, 0.1364], ["C", "2i", 0.399, 0.7903, 0.9637], ["C", "2i", 0.4056, 0.1756, 0.4211], ["C", "2i", 0.4531, 0.9258, 0.2943], ["H", "2i", 0.0518, 0.5134, 0.2266], ["H", "2i", 0.1368, 0.8515, 0.8992], ["H", "2i", 0.1311, 0.3106, 0.4283], ["H", "2i", 0.1111, 0.1146, 0.7396], ["H", "2i", 0.1777, 0.8463, 0.2613], ["H", "2i", 0.1611, 0.1485, 0.0749], ["H", "2i", 0.3238, 0.4518, 0.128], ["H", "2i", 0.3039, 0.6062, 0.2412], ["H", "2i", 0.351, 0.9114, 0.9884], ["H", "2i", 0.4101, 0.7724, 0.8592], ["H", "2i", 0.3315, 0.1765, 0.526], ["H", "2i", 0.3984, 0.2949, 0.3802], ["H", "2i", 0.4471, 0.9011, 0.1951], ["H", "2i", 0.4196, 0.82, 0.357], ["H", "2i", 0.4898, 0.5809, 0.108], ["H", "2i", 0.5224, 0.7757, 0.9773], ["H", "2i", 0.4185, 0.0488, 0.7142], ["H", "2i", 0.4641, 0.8539, 0.5871], ["N", "2i", 0.1511, 0.8928, 0.6589], ["N", "2i", 0.2908, 0.6772, 0.0496], ["N", "2i", 0.2201, 0.305, 0.915], ["N", "2i", 0.3462, 0.0623, 0.3482], ["Se", "2i", 0.2072, 0.5903, 0.5446], ["Se", "2i", 0.3266, 0.5077, 0.7073]], "relaxed_in": "r²SCAN+rVV10", "starting_structure": "a measured one from the Crystallography Open Database"}, "values": {"band_gap_eV": 3.49, "gap_type": "direct", "valence_top_at": "zone-boundary point k = (0.5, 0, 0)", "conduction_bottom_at": "zone-boundary point k = (0.5, 0, 0)", "least_direct_gap_eV": 3.49, "band_gap_with_spin_orbit_eV": 3.49}, "ground_state": {"method": "r²SCAN+rVV10", "program": "dft", "energy_above_hull_meV_per_atom": 187, "band_gap_eV": 2.68, "magnetic_order": "none"}, "notes_on_the_results": {"notes": ["Spin–orbit coupling doesn't change the gap in r²SCAN on this structure, and so is taken not to change HSE06's.", "The remaining notes are on the crystal's structure and ground state.", "The crystal's relaxation moved far from the starting structure.", "Its volume ends 6% smaller than in the measured structure from which it began. The calculation leaves out thermal and zero-point expansion."]}, "run_times": {"this_property": ["HSE06 single point with band energies (76 atoms, 12 k-points, bands at 6 k-points): 46 s on 32 vCPUs (Intel Xeon).", "r²SCAN single point, 2 runs (76 atoms): 11 s (18 k-points) and 57 s (72 k-points) on 16 vCPUs.", "r²SCAN single point with band energies, 2 runs (76 atoms, 18 k-points): 19 s (bands at 24 k-points) and 37 s (bands at 68 k-points) on 16 vCPUs (AMD EPYC).", "r²SCAN+SOC single point with band energies (76 atoms, 18 k-points, with a search for the band edges over many further k-points): 29 s on 16 vCPUs (AMD EPYC).", "Together these used 65 vCPU-minutes.", "Of these, the runs added for a study of the band edges with spin–orbit coupling (methods run: r²SCAN, r²SCAN+SOC) used 41 vCPU-minutes.", "A calculation may also rest on runs that weren't added for it."]}}